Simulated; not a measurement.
{"formula": "V3Si", "space_group": "I-42m", "property": "Bader charges", "method": {"name": "r²SCAN, with Bader's analysis of the density", "program": "our DFT code", "known_error": "In our tests on over 100 crystals, our DFT code's and VASP's mean charges of an element differed by 0.01 e in the median, and by about 0.3 e at most, in perchlorates, where our DFT code's match a calculation with all the electrons."}, "notes": ["Sites are numbered by element in the order of the structure's list, and are given only where an element's atoms differ by 0.05 e or more.", "A Bader charge is not an oxidation state: in a salt it's usually smaller, and in an alloy it also counts how the atoms share the space.", "Our own script averages the atoms' charges, and gives any maximum of the density on a bond between two like atoms of a non-metal or metalloid to those atoms.", "Electrons between the atoms, as in an electride, count as an atom's unless the density has a maximum there."], "caution": "The crystal's structure or ground state is in some doubt; see the notes after the results.", "values": {"mean_charges_e": {"V": 0.52, "Si": -1.57}, "charges_of_unlike_sites_e": {"V1": 0.69, "V2": 0.37, "V3": 0.52}, "mean_basin_volumes_Å3": {"V": 11.7, "Si": 17.7}}, "structure": {"cell": {"a": 9.358, "c": 4.827}, "sites": [["V", "8f", 0.3508, 0, 0], ["V", "8i", 0.0832, 0.0832, 0.2297], ["V", "8i", 0.2159, 0.2159, 0.7697], ["Si", "8g", 0.288, 0, 0.5]], "relaxed_in": "r²SCAN", "starting_structure": "a calculated one from the Alexandria database"}, "ground_state": {"method": "r²SCAN", "program": "our DFT code", "energy_above_hull_meV_per_atom": 115, "magnetic_order": "antiferromagnetic", "kind_of_order_is_decided_in_this_method": false}, "notes_on_the_results": {"notes": ["The remaining notes are on the crystal's structure and ground state.", "The crystal lies 115 meV per atom above another structure of this formula, a measured one (COD 2300555) in space group Pm-3n.", "The magnetic order is undecided, since the lowest states are too close to rank with confidence. DFT often gives a metal weak moments that the real one lacks, so this one's may not be real."]}, "run_times": {"this_property": ["Our DFT code, r²SCAN single point with Bader charges (32 atoms, 250 k-points, spin-polarised): 2.7 min on 16 vCPUs (AMD EPYC)."]}}